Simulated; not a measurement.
{"formula": "PbTe3", "space_group": "P4/mmm", "property": "band gap", "method": {"name": "HSE06, without phonons or spin–orbit coupling, but for the values that name the coupling", "program": "dft", "known_error": "In our tests HSE06 closed several narrow gaps, of up to 0.3 eV, and an optical one of 0.75 eV. A zero can also be false where the real crystal has a lower symmetry."}, "notes": ["The calculation keeps the crystal's symmetry, so it could miss a gap that needs orbitals or charges to order, or atoms to pair."], "values": {"band_gap_eV": 0.0, "band_gap_with_spin_orbit_eV": 0.0}, "structure": {"cell": {"a": 4.534, "c": 6.442}, "sites": [["Pb", "1a", 0, 0, 0], ["Te", "1b", 0, 0, 0.5], ["Te", "1c", 0.5, 0.5, 0], ["Te", "1d", 0.5, 0.5, 0.5]], "relaxed_in": "r²SCAN+rVV10", "starting_structure": "a calculated one from the Alexandria database"}, "ground_state": {"method": "r²SCAN+rVV10", "program": "dft", "energy_above_hull_meV_per_atom": 63, "band_gap_eV": 0.0, "band_gap_with_spin_orbit_eV": 0.0, "magnetic_order": "none"}, "notes_on_the_results": {"notes": ["When HSE06 is made self-consistent with spin–orbit coupling, there is still no gap."]}, "run_times": {"this_property": ["HSE06 single point with band energies (4 atoms, 108 k-points, bands at 2 k-points): 28 s on 16 vCPUs (AMD EPYC).", "r²SCAN+SOC single point with band energies (4 atoms, 192 k-points, with a search for the band edges over many further k-points): 8 s on 16 vCPUs (AMD EPYC).", "HSE06+SOC single point with band energies (4 atoms, 108 k-points, bands at 1 k-point): 3.0 min on 16 vCPUs (AMD EPYC).", "r²SCAN single point, 2 runs (4 atoms): 6 s (64 k-points) and 17 s (1,694 k-points) on 4 vCPUs (AMD EPYC).", "r²SCAN single point with band energies (4 atoms, 360 k-points, bands at 160 k-points): 12 s on 4 vCPUs (AMD EPYC).", "Together these used 59 vCPU-minutes."]}}